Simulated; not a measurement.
{"formula": "SrRuSi2", "space_group": "P2_1/m", "property": "Mössbauer parameters", "of": {"nucleus": "99Ru"}, "method": {"name": "r²SCAN", "program": "dft", "known_error": "In our tests its isomer shifts missed 11 measured ones by 0.06 mm/s on average, of a range of 1.9."}, "notes": ["The parameters are for atoms at rest. Velocities are for the γ ray of 89.4 keV. The coupling is eQVzz, for the excited level's tabulated quadrupole moment Q of +231 mb (Stone, IAEA, INDC(NDS)-0833, 2021).", "The isomer shift is against Ru metal, from the density at the nucleus by a straight line that is fitted to the measured shifts of 11 sites. Four of those are complex ions, which we calculated in salts of our own choice. We haven't compared this nucleus's calculated couplings with measured ones."], "values": {"sites": {"Ru": {"isomer_shift_mm_per_s": -0.3, "quadrupole_coupling_mm_per_s": 0.28, "Vzz_1e21_V_per_m2": 3.61, "asymmetry": 0.37, "Vzz_axis": "along b"}}}, "structure": {"cell": {"a": 4.632, "b": 4.045, "c": 8.441, "beta": 102.92}, "sites": [["Sr", "2e", 0.0818, 0.25, 0.1969], ["Ru", "2e", 0.3782, 0.25, 0.6113], ["Si", "2e", 0.4662, 0.25, 0.9082], ["Si", "2e", 0.8273, 0.25, 0.5066]], "relaxed_in": "r²SCAN", "starting_structure": "a calculated one from the Open Quantum Materials Database"}, "ground_state": {"method": "r²SCAN", "program": "dft", "energy_above_hull_meV_per_atom": 18, "magnetic_order": "none"}, "notes_on_the_results": {"notes": ["By Löwdin's projections, Ru's d orbitals hold 7.56 electrons, and dxy + dx²−y² − (dxz + dyz)/2 − dz² is −0.06, with z along the axis of Vzz. These counts move charge from anions to cations, so they compare only between sites with like neighbours, and to about 0.03 electron. A positive imbalance makes Vzz more positive, but uneven p orbitals, which aren't counted, often outweigh it."]}, "run_times": {"this_property": ["r²SCAN single point with electric field gradients, 2 runs (8 atoms): 10 s (1,188 k-points) and 19 s (2,400 k-points) on 16 vCPUs (AMD EPYC).", "r²SCAN single point (8 atoms, 540 k-points): 8 s on 16 vCPUs (AMD EPYC).", "Together these used 9.9 vCPU-minutes."]}}